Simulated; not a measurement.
{"formula": "K4BaP2S8", "space_group": "Ibam", "property": "refractive index and optical absorption", "method": {"name": "r²SCAN+rVV10 by independent particles, moved to HSE06's gap, without excitons, local fields, phonons or spin–orbit coupling", "program": "dft", "known_error": "In our tests on 54 crystals with direct gaps over 1.2 eV, it missed the refractive index measured below the gap by 3% on average, while Abbe numbers were about a quarter too high, and absorption near the edge was often only half the measured."}, "notes": ["The onsets share the error of HSE06's gap. In our tests on 150 semiconductors to which it gave 1 to 4 eV, HSE06 missed the measured gap by 0.3 eV on average, and was up to about 1 eV too narrow in ionic ones.", "Coordinates of k are in the reciprocal axes of the conventional cell.", "The remaining notes are on the crystal's structure and ground state.", "The gap in r²SCAN+rVV10 is typically 20 to 30% too narrow, by our tests."], "values": {"refractive_index_at_long_wavelengths": 2.01, "electronic_permittivity": 4.04, "refractive_index_at_589_nm": 2.07, "refractive_index_at_589_nm_by_polarisation": {"along a": 2.07, "along b": 2.1, "along c": 2.05}, "birefringence_at_long_wavelengths": 0.04, "birefringence_at_589_nm": 0.052, "abbe_number": 22, "onset_of_direct_absorption_at_1_per_μm_eV": 4.09, "onset_above_band_gap_eV": 0.13, "onset_of_direct_absorption_at_10_per_μm_eV": 4.37, "direct_absorption_at_589_nm_per_μm": 0, "efficiency_of_an_ideal_solar_cell_0.5_μm_thick_by_direct_absorption_percent": 0.0}, "structure": {"cell": {"a": 8.84, "b": 18.279, "c": 9.812}, "sites": [["K", "8g", 0, 0.2469, 0.25], ["K", "8j", 0.1291, 0.4188, 0], ["Ba", "4a", 0, 0, 0.25], ["P", "8j", 0.2131, 0.1319, 0], ["S", "8j", 0.0164, 0.8883, 0], ["S", "8j", 0.2512, 0.2412, 0], ["S", "16k", 0.1909, 0.416, 0.3325]], "relaxed_in": "r²SCAN+rVV10", "starting_structure": "a guess, made by putting other elements into another crystal's structure, and relaxing or resizing it with learned potentials"}, "ground_state": {"method": "r²SCAN+rVV10", "program": "dft", "energy_above_hull_meV_per_atom": 0, "magnetic_order": "none"}, "notes_on_the_results": {"notes": ["Every transition is moved up by 0.74 eV, which makes the least direct gap 3.98 eV, as in HSE06. That is also its band gap, to within 0.02 eV.", "The transition across r²SCAN+rVV10's least direct gap, at the zone-boundary point k = (0, 1, 0), is forbidden or nearly so: its Kane energy 2|p|²/m is under 0.01 eV. The first transition at that point whose mean Kane energy is 1 eV or more lies 1.02 eV higher.", "The polarisations' onsets lie close together: their spread, from where one reaches 1 per μm to where all do, is 0.08 eV.", "Up to 11 eV, the mean ε₂, smoothed by 0.1 eV, has peaks of 6.2 at 7.3 eV and 7.1 at 8.7 eV."]}, "run_times": {"this_property": ["HSE06 single point with band energies (30 atoms, 9 k-points, bands at 5 k-points): 32 s on 32 vCPUs (Intel Xeon).", "r²SCAN+rVV10 single point with independent-particle optics (30 atoms, 32 k-points, 256 bands, k·p interpolation between the k-points): 74 s on 16 vCPUs (Intel Xeon).", "r²SCAN+rVV10 single point with independent-particle optics (30 atoms, 32 k-points, 1 k-point for the optics, 72 empty bands): 45 s on 16 vCPUs (Intel Xeon).", "Together these used 49 vCPU-minutes."]}}